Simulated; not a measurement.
{"formula": "Na3Cd2PaS6", "space_group": "C2/m", "property": "spin–orbit splittings at the band edges", "method": {"name": "r²SCAN with spin–orbit coupling", "program": "dft", "known_error": "In our tests on 11 semiconductors with no atom heavier than tellurium, r²SCAN's split-off energies were typically 5% under the measured ones (in Carrier and Wei, arXiv:cond-mat/0403409), while its gaps are usually too narrow, and its spin splittings have had only one test against measurement (Sakano et al., arXiv:1205.3005)."}, "notes": ["The bands, and so the gap, were made self-consistent with spin–orbit coupling, with no atom moved.", "The crystal has an inversion, which with time reversal keeps every level twofold, so no band's spins are split.", "Coordinates of k are in the reciprocal axes of the conventional cell.", "The remaining notes are on the crystal's structure and ground state.", "Few compounds of Pa have been made, so a missing competing phase is likelier than usual.", "The gap in r²SCAN is typically 20 to 30% too narrow, by our tests.", "With spin–orbit coupling a gap in r²SCAN is usually too narrow, so it needn't be nearer the real one than the gap without."], "values": {"r²SCAN_gap_without_the_coupling_eV": 1.95, "r²SCAN_gap_with_the_coupling_eV": 1.81, "valence_top_at": "near k = (0.33, 1, −0.35)", "conduction_bottom_at": "near k = (0.17, 0, 0.42)", "valence_spin_splitting_meV": 0, "valence_spin_splitting_coefficient_α_eV_Å": 0, "conduction_spin_splitting_meV": 0, "conduction_spin_splitting_coefficient_α_eV_Å": 0}, "structure": {"cell": {"a": 6.725, "b": 11.648, "c": 7.049, "beta": 108.53}, "sites": [["Na", "2a", 0, 0, 0], ["Na", "4g", 0, 0.3294, 0], ["Cd", "4h", 0, 0.1662, 0.5], ["Pa", "2d", 0, 0.5, 0.5], ["S", "4i", 0.252, 0, 0.729], ["S", "8j", 0.2387, 0.3375, 0.7295]], "relaxed_in": "r²SCAN", "starting_structure": "a calculated one from the Alexandria database"}, "ground_state": {"method": "r²SCAN", "program": "dft", "energy_above_hull_meV_per_atom": 17, "magnetic_order": "none"}, "notes_on_the_results": {"notes": ["Without the coupling, neither edge is a threefold level that lies clear of the other bands, so no split-off energy is given."]}, "run_times": {"this_property": ["r²SCAN+SOC single point with band energies (12 atoms, 32 k-points, with a search for the band edges over many further k-points): 18 s on 16 vCPUs (Intel Xeon)."]}}